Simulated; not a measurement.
{"formula": "Sr6Bi2AsN", "space_group": "P2_1/c", "property": "orbital make-up of the electronic states", "method": {"name": "r²SCAN+rVV10, with Löwdin's projections of the states", "program": "our DFT code", "known_error": "In our tests on 61 crystals, our DFT code and VASP agreed within 0.05 eV on a centre and 1 point on a share nine times in ten, but another choice of orbitals often changes a share by 10 to 60% of itself, and typically moves a centre by 0.1 eV, or by 0.3 for an early metal's d and 0.7 for a metal's p."}, "notes": ["Our DFT code projects the states on free atoms' orbitals, made orthogonal by Löwdin's method, and our own script averages over energy, so counts and shares are approximate.", "A shell's centre is the mean energy of the middle 80% of its filled states, over all its element's atoms, and its marks are the means around their 10% and 90% points. Its count includes its share of the bonds, so a formally empty shell has one too.", "What a shell has below the lowest energy that is counted, as in the 2s bands of N, O and F, is left out, so its count can be short.", "Energies are from the valence-band top, and states are counted down to −12 eV, or −17 for Bi 6s and As 4s. A shell may have gaps between its marks, so its centre is a mean and needn't be a level. Weight in a distant band can pull a mark far out, and the centre too.", "The shares of the highest filled and the lowest empty state are means over any states that are degenerate with them. Those within 0.3 eV can differ, since a flatter band nearby can outweigh that state.", "The empty d shell of Sr is projected on for the shares, and not for the counts.", "The d shell of Sr is wide enough to take in part of the neighbours' states, so its weight in the filled states can be too high.", "These states are calculated without spin–orbit coupling, which would split Bi 6p.", "The remaining notes are on the crystal's structure and ground state.", "Without spin–orbit coupling, the gap in r²SCAN+rVV10 of a compound of Pb, Bi or Po can be far wider than the real one, as it is in PbTe and Bi₂Te₃.", "With spin–orbit coupling a gap in r²SCAN+rVV10 is usually too narrow, so it needn't be nearer the real one than the gap without."], "caution": "Some of these results are doubtful; see the notes after them.", "structure": {"cell": {"a": 7.712, "b": 7.811, "c": 13.413, "beta": 124.97}, "sites": [["Sr", "4e", 0.2005, 0.0156, 0.2664], ["Sr", "4e", 0.2577, 0.691, 0.0351], ["Sr", "4e", 0.3454, 0.2218, 0.0344], ["Bi", "4e", 0.2584, 0.0401, 0.7503], ["As", "2a", 0, 0, 0], ["N", "2d", 0.5, 0, 0.5]], "relaxed_in": "r²SCAN+rVV10", "starting_structure": "a calculated one from the Alexandria database"}, "values": {"filled_shells": {"Bi 6s": {"electrons_per_atom": 1.8, "centre_eV": -9.78, "lower_mark_eV": -9.9, "upper_mark_eV": -9.7}, "Bi 6p": {"electrons_per_atom": 4.9, "centre_eV": -1.23, "lower_mark_eV": -2.2, "upper_mark_eV": -0.6}, "As 4s": {"electrons_per_atom": 1.8, "centre_eV": -9.14, "lower_mark_eV": -9.2, "upper_mark_eV": -8.6}, "As 4p": {"electrons_per_atom": 5.0, "centre_eV": -1.02, "lower_mark_eV": -2.2, "upper_mark_eV": -0.4}, "N 2p": {"electrons_per_atom": 4.9, "centre_eV": -1.26, "lower_mark_eV": -2.1, "upper_mark_eV": -0.6}}, "shares_within_0.3_eV_of_the_valence_band_top_percent": {"As 4p": 33, "Bi 6p": 26, "Sr 4d": 19, "N 2p": 18, "the rest": 4}, "shares_within_0.3_eV_of_the_conduction_band_bottom_percent": {"Sr 4d": 27, "Bi 6s": 17, "Bi 6p": 3, "As 4s": 2, "As 4p": 1, "N 2p": 1, "the rest": 48}, "shares_of_the_highest_filled_state_percent": {"Bi 6p": 31, "As 4p": 31, "N 2p": 23, "Sr 4d": 12, "the rest": 3}, "shares_of_the_lowest_empty_state_percent": {"Bi 6s": 24, "Sr 4d": 8, "As 4s": 3, "Bi 6p": 1, "the rest": 64}}, "ground_state": {"method": "r²SCAN+rVV10", "program": "our DFT code", "energy_above_hull_meV_per_atom": 50, "magnetic_order": "none"}, "notes_on_the_results": {"notes": ["The rest of the states lies in shells that aren't named, such as most elements' outer s, or in no orbital, as between the atoms. At the conduction-band bottom it is so large that the named shells are a poor description. Most metals' empty p shells aren't projected on, so their neighbours' counts and shares take in part of that weight."]}, "run_times": {"this_property": ["Our DFT code, r²SCAN+rVV10 single point with density of states, 2 runs (20 atoms, 48 k-points, 280-point k-mesh for the density of states): 78 to 83 s each on 16 vCPUs (AMD EPYC).", "Of these, the runs added for the analysis of the shells (methods run: r²SCAN+rVV10) used 21 vCPU-minutes.", "Of these, the runs added for the analysis of the band edges (methods run: r²SCAN+rVV10) used 22 vCPU-minutes.", "A calculation may also rest on runs that weren't added for it."]}}